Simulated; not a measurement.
{"formula": "BiGaIr2S6", "space_group": "P2_1/m", "property": "point defect", "of": {"defect": "Sn on Bi's site"}, "method": {"name": "r²SCAN supercell at one k-point, searched from several starting structures in PBEsol, corrected for its size, and set against HSE06's band edges", "program": "VASP 6.6.1, with our DFT code for the band edges and the permittivity, and pydefect 0.10.1 for the correction"}, "notes": ["Charges from +1 to −1 were calculated, in a supercell of 60 atoms whose images lie 10.6 Å apart. There, at one mean-value k-point, away from Γ, VASP relaxed eight defect structures with PBEsol, and then, with r²SCAN, the best at each charge that the defect held. A relaxation stops, often at its first step in the second functional, once it is predicted to gain under 4 meV more in the first or 8 meV in the second, and that gain is counted. One that runs out of steps may have up to 50 meV left. The size correction (after Kumagai and Oba) uses a static permittivity of 13 to 26 by axis.", "This method has missed carriers that trap themselves on low-spin Co in its oxides, so it may miss one on Ir here, and a level near a band edge may in truth be deeper."], "caution": "Some of these results are doubtful; see the notes after them.", "values": {"host_band_gap_eV": 1.65, "stable_charges": [0, -1], "transition_levels": [{"charges": "0/-1", "above_valence_band_eV": 0.14, "below_conduction_band_eV": 1.51, "kind": "probably a shallow acceptor"}], "formation_energy_with_fermi_level_at_valence_band_top_eV": {"0": 0.77, "-1": 0.91}, "formation_energy_with_fermi_level_in_mid_gap_eV": 0.08, "growth_for_these_energies": {"favours_the_defect": "most", "chemical_potentials_from_elements_at_0_K_eV": {"Sn": -0.58, "Bi": -0.37}, "in_equilibrium_with": ["the phases into which the crystal would decompose, in its place", "solid BiGa₂S₄ from the Materials Project", "solid BiIr₄S₈ (structure by analogy)", "solid Ga₄SnS₇", "solid Sn₃Ir₂S₃ from Alexandria", "solid SnIr₂S₅ (structure by analogy)"]}, "unpaired_electrons": {"0": 1, "-1": 0}}, "structure": {"cell": {"a": 10.56, "b": 3.683, "c": 11.565, "beta": 116.24}, "sites": [["Bi", "2e", 0.0995, 0.25, 0.372], ["Ga", "2e", 0.6623, 0.25, 0.9211], ["Ir", "2e", 0.2516, 0.25, 0.7526], ["Ir", "2e", 0.4572, 0.25, 0.3532], ["S", "2e", 0.0499, 0.25, 0.7963], ["S", "2e", 0.2537, 0.25, 0.1446], ["S", "2e", 0.4587, 0.25, 0.7228], ["S", "2e", 0.6322, 0.25, 0.5699], ["S", "2e", 0.6399, 0.25, 0.107], ["S", "2e", 0.8554, 0.25, 0.3917]], "relaxed_in": "r²SCAN", "starting_structure": "a calculated one from the Open Quantum Materials Database"}, "ground_state": {"method": "r²SCAN", "program": "our DFT code", "energy_above_hull_meV_per_atom": 28, "magnetic_order": "none"}, "notes_on_the_results": {"notes": ["Aligned by the mean electrostatic potential, HSE06's valence-band top lies 0.45 eV below r²SCAN's, and its conduction-band bottom 0.24 eV above r²SCAN's, whose gap is 0.96 eV with the supercell's settings. These values leave out spin–orbit coupling, which narrows the ground state's gap by 0.07 eV. Unless it is said below, a deep level stays put while those edges move, so its depth changes by that edge's shift.", "At a charge of 0 the hole has a wide orbital made of the band's own states, so that hole's energy is counted from the valence-band top, and moves with it from r²SCAN to HSE06.", "At a charge of −1, it has 7 S at 2.63 to 3.20 Å, where Bi had 7 S at 2.64 to 3.19 Å. At a charge of 0, with one unpaired electron and 41% of the atoms' spin on one Sn, two Ir and two S, it has 7 S at 2.60 to 3.23 Å, where Bi had 7 S at 2.64 to 3.19 Å.", "These energies put the crystal 28 meV per atom above its competing phases of other formulas, which is within the functional's error, so it is taken as level with them, which narrows the chemical potentials' range or fixes them.", "With the Fermi level at the valence-band top, the formation energy is 0.87 eV at a charge of +1. By these runs that charge is never stable, and in a larger cell the defect may not keep it.", "With the Fermi level less than 0.74 eV below the conduction-band bottom its energy is below zero, so it would form until it had pushed the Fermi level back.", "The level (0/−1) is probably shallow, since nearly all of its depth is the correction for the cell's size. Only the nearest neighbours are listed, so longer bonds may be left out.", "The remaining notes are on the crystal's structure and ground state.", "Spin–orbit coupling narrows the gap in r²SCAN little, if at all. In our tests on such compounds of Pb, Bi or Po, that gap was typically 20 to 30% narrower than HSE06's, which may itself be too wide."], "on_the_method": {"known_error": "Twenty donors' levels were 0.15 eV from measured ones on average, but the seven deeper than 0.1 eV were 0.4 off and the worst 1.4; formation energies were 0.5 eV off for Schottky and Frenkel pairs, nearly all in halides, and a like calculation of neutral oxygen vacancies was 0.8 eV off."}}, "run_times": {"this_property": ["Our DFT code, r²SCAN single point (20 atoms, 24 k-points): 22 s on 4 vCPUs (AMD EPYC).", "Our DFT code, r²SCAN single point (20 atoms, 100 k-points): 16 s on 16 vCPUs (AMD EPYC).", "Our DFT code, HSE06 single point with band energies (20 atoms, 48 k-points, bands at 4 k-points): 3.1 min on 32 vCPUs (AMD EPYC).", "Our DFT code, r²SCAN single point with band energies (20 atoms, 70 k-points, bands at 4 k-points): 10 s on 16 vCPUs (AMD EPYC).", "Our DFT code, r²SCAN DFPT Γ-point phonons, permittivity and Born charges with their ground state (20 atoms, 70 k-points, further k-points of its own for the field's response): 3.5 min on 16 vCPUs (AMD EPYC).", "pydefect, finite-size charge corrections, 8 runs: 2 to 3 s each on 4 vCPUs (AMD EPYC), summing to 23 s.", "Its runs, timed or not, include those on the perfect crystal, and any on an element, but not those behind its hull of competing phases."]}}